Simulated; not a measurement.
{"property": "capture of carriers at a defect's level", "host": "monoclinic HfO₂", "formula": "HfO2", "space_group": "P2_1/c", "defect": "C on a site of O next to C on a site of O", "symbol": "C_O–C_O", "level": "(+1/0)", "lies_on": "site 1 of O's 2 kinds (4 Hf at a mean 2.20 Å in the crystal) and site 2 of O's 2 kinds (3 Hf at a mean 2.08 Å in the crystal)", "method": "Every value is calculated by DFT, and not measured, in our plane-wave PAW DFT code. Each is under its method's name: the screened hybrid HSE06; DD-r²SCAN, which is r²SCAN with a share of 1/ε∞ = 0.22 of unscreened exact exchange; the middle-range hybrid HISS; or plain r²SCAN, whose gap is too narrow. The cell has 144 sites, on r²SCAN's lattice, with one mean-value k-point and smooth cutoffs centred on 510 eV (HSE06 and HISS) and 540 eV (DD-r²SCAN and r²SCAN). Each charge's start came from a search of many sites, shapes and spins in r²SCAN and HSE06, on an earlier build. HSE06 relaxed those starts. To find two states that a downhill path joins, one charge's structure is then given the other charge and relaxed. Each method relaxed both states at those spins, and followed each along the line through the minima, with closed shells kept unpolarised. Lower electronic states were searched for at both minima's structures, and not at the other points. The points take a looser SCF tolerance than the default, which moved a test's energy by under 0.2 meV. Where the carrier leaves its orbital on the defect, the difference of the two curves is extended as a straight line. Levels have Kumagai and Oba's correction (Phys. Rev. B 89, 195205), and count from that method's own band edges. The ions beyond the cell are added, as a second vibration that a point charge displaces, to the relaxation energies, Huang–Rhys factors, light, barriers and cross-sections. Cross-sections follow Alkauskas, Yan and Van de Walle (Phys. Rev. B 90, 075202), on each method's anharmonic curves. All take HSE06's electron–phonon coupling with the bands within 26 meV of the edge, uncorrected for the cell's charge, and a point charge's Sommerfeld factor at HSE06's harmonic mean mass. That analysis is by our own code. There is no spin–orbit coupling, dispersion term, vibrational entropy or narrowing of the gap by vibrations.", "lab_check": {"result": "This kind missed most of the marks that were set before it was compared with measurements. Only its levels passed. The figures are HSE06's, mostly for Si, Ge and GaN, and no gate oxide or silicon nitride was checked.", "levels": "Passed in HSE06 and DD-r²SCAN, and missed in the other two. 55 of 57 were found, and missed by 0.13 eV on average (10% of the gap), and by up to 0.67. DD-r²SCAN's missed by 0.13, HISS's by 0.18 and r²SCAN's by 0.28. Differences within a host missed by 0.14 eV, which is 90% of their mean size, though those over 0.2 eV had the right sign in 93% of pairs. The only three in oxides (Ga₂O₃ and ZnO) were all about 0.4 eV too shallow (34 to 71% of their depth). HSE06's gaps of GaN and AlN are 8% too narrow, and the other hybrids' 5 to 16% too wide. Oxides' gaps may be further off.", "relaxation_energies": "Missed. 20 were too large by 0.17 eV on average (53% of the measured mean), as an offset and not a factor, and the other hybrids' were larger still. In GaN about 0.07 eV of that comes from how the measured ones are defined. Changes within a host were good to 28%, and those over 0.1 eV had the right sign in 96% of pairs. Ten phonon energies were 37% too low, largely as they leave out the ions beyond the cell.", "light": "Missed. All 16 energies were too low, by 0.45 eV on average (17%; DD-r²SCAN's missed by 12% and HISS's by 11%) and by up to 1.3 in ZnO, though changes over 0.2 eV within a host all had the right sign. Ten widths in GaN were within 11% on average, but their order was unreliable.", "cross_sections": "Missed badly. 30 of 44 got a value. The 16 that release under three times their relaxation energy were off by a median factor of 10, and by up to 10⁵. The other 14 were off by a median factor of about 6,000, and by up to 10¹⁰ or more, nearly all too low, as were all 7 at attractive centres.", "barriers": "Missed. The cross-sections' own had a value for only 11, which missed by 0.02 eV on average, or as much as their size. Of the 16 classical barriers on the curves, 8 were under 0.1 eV, and the rest were 0.12 to 2.3 eV. So a high barrier or a small cross-section here doesn't show that the real capture is slow."}, "known_error": "A random sample, of 69 levels of 25 defects, was repeated in HSE06 in a cell about twice as large, at one k-point. In gaps over 2 eV the levels moved by 0.3% of the gap on average, the relaxation energies by 1.5% of their mean and the barriers by 5% of theirs. In narrower gaps those were 1.3%, 7% and 27%, the last mostly in a few cases. Cross-sections typically moved under twofold, but at worst by over 10⁵ (in Ge). By the later, fuller set of those repeats, about one in nine distances between the minima, and one in seven Huang–Rhys factors, moved by 10% or more. Searching 26 crossings in all coordinates changed their barriers by about 20% of their mean, and lowered 5 by over 0.1 eV. In a small cell, VASP's HSE06 repeated 172 sums of the two relaxation energies to 0.3% of their mean in the wider gaps, and to 0.5% in the narrower. In one more it ended in another electronic state, and was 55% higher. A barrier that rests on an extended curve is rough. Searching 61 defects again, with three times the random moves, found a lower state at 7 of their 183 stable charges (4%).", "definitions": "Q is the mass-weighted distance along the straight line from the higher charge's minimum (x = 0) to the lower's (x = 1). A charge's relaxation energy is its energy at the other's structure above its own minimum. Its phonon energy is from the cell's curvature along Q about that minimum, and its Huang–Rhys factor counts the phonons in its relaxation. A barrier on the curves is the least classical energy at which the two states meet, with the carrier at its band's edge. Tunnelling or a crossing off the line can make a real activation energy far lower, and a repulsive centre's field adds to it. Marcus's is (released − λ)²/4λ, for the mean relaxation energy λ, where the two are within twofold. A capture is inverted if it releases more than the final charge's relaxation energy. Light's energies are vertical ones, between the level and that band's edge. They're given where they lie in the gap and both charges keep the carrier on the defect, and don't show that it glows. A width is at half height, for a Gaussian. It takes one vibration along the line for all those in the cell, and so is narrower than they would give wherever soft and stiff ones both take part. A cross-section is for direct capture by many phonons alone, into one final structure, and is the coefficient over √(3kT/m), with the density-of-states mass. It leaves out capture through excited or hydrogen-like states, other vibrations, Auger capture and light, so a real one can be far larger. The carrier is taken to be in its band, though many oxides trap holes by themselves. A host's atom between the sites, with an empty site beside it, has sometimes just swung aside by about 1 Å, with its bonds whole. A small v is a vacancy.", "notes_with_values_in_HSE06_unless_they_name_another_method": ["In this host HSE06 traps a hole with no defect, about 0.11 eV from its band's edge. So a defect binds one only by as much as its level is deeper than that.", "Some of these results are doubtful; see the notes after them."], "band_gap_eV": {"HSE06": 5.72, "DD-r²SCAN": 6.58, "HISS": 6.58, "r²SCAN": 4.59}, "level_above_valence_band_eV": {"HSE06": 3.22, "DD-r²SCAN": 3.72, "HISS": 3.85, "r²SCAN": 2.48}, "distance_between_the_minima_u½Å": {"HSE06": 2.62, "DD-r²SCAN": 2.61, "HISS": 2.62, "r²SCAN": 2.59}, "longest_move_of_an_atom_Å": {"HSE06": 0.11, "DD-r²SCAN": 0.11, "HISS": 0.1, "r²SCAN": 0.11}, "part_of_each_relaxation_energy_from_ions_beyond_the_cell_eV": 0.28, "states": [{"charge": 1, "net_spin_μB": 1, "relaxation_energy_eV": {"HSE06": 0.99, "DD-r²SCAN": 1.02, "HISS": 1.06, "r²SCAN": 0.93}, "phonon_energy_meV": {"HSE06": 29, "DD-r²SCAN": 30, "HISS": 31, "r²SCAN": 28}, "Huang_Rhys_factor": {"HSE06": 27.0, "DD-r²SCAN": 28.0, "HISS": 29.0, "r²SCAN": 26.0}}, {"charge": 0, "net_spin_μB": 0, "structure_in_HSE06": "One C lies 0.69 Å from a 4-fold site of O, with 1 C at 1.38 Å, 4 Hf at 2.14 to 2.49 Å and 2 O at 2.66 to 2.74 Å. One C lies 0.49 Å from a 3-fold site of O, with 1 C at 1.38 Å, 3 Hf at 2.16 to 2.40 Å and 2 O at 2.77 to 2.80 Å. Those two atoms are 1.38 Å apart.", "relaxation_energy_eV": {"HSE06": 0.97, "DD-r²SCAN": 1.0, "HISS": 1.04, "r²SCAN": 0.91}, "phonon_energy_meV": {"HSE06": 29, "DD-r²SCAN": 30, "HISS": 31, "r²SCAN": 28}, "Huang_Rhys_factor": {"HSE06": 27.0, "DD-r²SCAN": 27.0, "HISS": 28.0, "r²SCAN": 25.0}}], "electron_capture": {"reaction": "C_O–C_O(+1) + e⁻ → C_O–C_O(0)", "centre": "attractive", "energy_released_eV": {"HSE06": 2.5, "DD-r²SCAN": 2.86, "HISS": 2.73, "r²SCAN": 2.11}, "Marcus's_barrier_eV": {"HSE06": 0.59, "DD-r²SCAN": 0.85, "HISS": 0.67, "r²SCAN": 0.39}, "emitted_light_eV": {"HSE06": 1.53, "DD-r²SCAN": 1.86, "HISS": 1.69, "r²SCAN": 1.2}, "its_width_at_0_K_eV": {"HSE06": 0.49, "DD-r²SCAN": 0.49, "HISS": 0.5, "r²SCAN": 0.47}, "absorbed_light_that_frees_the_carrier_eV": {"HSE06": 3.49, "DD-r²SCAN": 3.88, "HISS": 3.79, "r²SCAN": 3.04}, "doubts_on_the_cross_section": "An attractive centre often captures much faster through its hydrogen-like states.", "direct_multiphonon_cross_section_at_300_K_cm²": {"HSE06": 7.1e-21, "DD-r²SCAN": 3.3e-23, "HISS": 1e-21, "r²SCAN": 6.5e-19}, "its_range_among_the_hybrids_in_decades": 2.3, "in_HSE06": {"coupling_eV_per_u½Å": 0.0065, "coupling_taken_at": "C_O–C_O(0)", "Sommerfeld_factor_at_300_K": 10.0, "coefficient_at_300_K_cm³_per_s": 6.7e-14, "cross_section_cm²": {"150 K": 1.3e-21, "450 K": 5e-20}, "its_activation_energy_near_300_K_eV": 0.11}}, "hole_capture": {"reaction": "C_O–C_O(0) + h⁺ → C_O–C_O(+1)", "centre": "neutral", "energy_released_eV": {"HSE06": 3.22, "DD-r²SCAN": 3.72, "HISS": 3.85, "r²SCAN": 2.48}, "Marcus's_barrier_eV": {"HSE06": 1.28, "DD-r²SCAN": 1.83, "HISS": 1.87, "r²SCAN": 0.66}, "emitted_light_eV": {"HSE06": 2.23, "DD-r²SCAN": 2.7, "HISS": 2.79, "r²SCAN": 1.55}, "its_width_at_0_K_eV": {"HSE06": 0.5, "DD-r²SCAN": 0.5, "HISS": 0.51, "r²SCAN": 0.48}, "absorbed_light_that_frees_the_carrier_eV": {"HSE06": 4.19, "DD-r²SCAN": 4.72, "HISS": 4.89, "r²SCAN": 3.38}, "doubts_on_the_cross_section": "In HSE06 the capture releases over three times its relaxation energy, where one vibration gives far too little, and other routes usually take over.", "direct_multiphonon_cross_section_at_300_K_cm²": {"HSE06": "under 1e-24", "DD-r²SCAN": "under 1e-24", "HISS": "under 1e-24", "r²SCAN": 5.1e-22}, "in_HSE06": {"coupling_eV_per_u½Å": 0.0055, "coupling_taken_at": "C_O–C_O(+1)", "Sommerfeld_factor_at_300_K": 1.0}}, "agreement_between_methods": {"the_level_lies": {"in the gap's upper half": "HSE06, DD-r²SCAN, HISS and r²SCAN"}, "the_lower_barrier_on_the_curves_is": {"the electron's": "HSE06, DD-r²SCAN, HISS and r²SCAN"}, "the_electron's_capture_is": {"inverted": "HSE06, DD-r²SCAN, HISS and r²SCAN"}, "the_hole's_capture_is": {"inverted": "HSE06, DD-r²SCAN, HISS and r²SCAN"}, "range_of_λ_among_the_hybrids_as_percent_of_its_mean": 7}, "atoms_in_HSE06": {"orbital_that_takes_the_carrier": "By Löwdin's projections at x = 0.5 and one k-point, which can make like atoms differ, it has 25% on C2 (mostly p), 19% on C1 (mostly p), 16% on Hf1 (mostly d) and 15% on Hf2 (mostly d), and 1% on the half of the atoms that is furthest from the defect.", "bonds_and_near_distances_that_change_most_Å_from_+1_to_0": ["Hf5–C1 2.644 → 2.495", "O6–Hf3 2.216 → 2.307", "Hf3–C2 2.489 → 2.398", "Hf2–C2 2.235 → 2.161", "C1–C2 1.312 → 1.381", "Hf2–O5 2.045 → 2.109"], "columns": "atom | place at x = 0, in Å from the defect's middle | move to x = 1, in Å | moments at x = 0 and 1, in μB | Bader charges likewise", "nearest_atoms": ["C1 | 0.57 0.18 0.27 | 0.06 0.04 0.05 | 0.20 0.00 | -1.01 -1.22", "C2 | -0.57 -0.18 -0.27 | 0.02 -0.01 -0.01 | 0.25 0.00 | -0.79 -0.97", "Hf1 | -0.43 -1.02 1.80 | 0.03 0.05 -0.04 | 0.17 0.00 | 2.61 2.54", "Hf2 | 0.21 1.58 -1.41 | 0.01 -0.07 0.05 | 0.15 0.00 | 2.63 2.56", "Hf3 | -2.76 -1.30 -0.67 | 0.09 0.03 0.04 | 0.03 0.00 | 2.74 2.72", "Hf5 | 1.90 1.76 1.92 | -0.04 -0.04 -0.04 | 0.01 0.00 | 2.75 2.74", "O1 | 0.85 2.83 0.23 | -0.03 0.04 0.00 | 0.02 0.00 | -1.41 -1.41", "O2 | 0.80 -2.50 0.36 | 0.01 -0.02 -0.02 | 0.01 0.00 | -1.40 -1.40", "O3 | 1.76 0.23 -2.18 | 0.01 -0.02 -0.03 | 0.01 0.00 | -1.41 -1.42", "O4 | -2.08 -1.97 1.21 | -0.02 0.01 0.04 | 0.03 0.00 | -1.35 -1.36", "O5 | 1.33 2.96 -2.42 | 0.00 -0.01 0.00 | 0.01 0.00 | -1.40 -1.41", "O6 | -3.86 -2.32 -2.30 | 0.01 0.00 0.00 | 0.00 0.00 | -1.40 -1.41"]}, "curves_in_HSE06": {"columns": "x | Q in u½Å | the cell's energy in eV above its own minimum, of C_O–C_O(+1) | of C_O–C_O(0). Brackets mark a point that the curve leaves out, as one charge's electrons are changing their state there or before it, and a dash one that wasn't obtained.", "points": ["-1.94 | -5.07 | 2.594 | (5.233)", "-1.42 | -3.71 | 1.398 | 3.758", "-0.93 | -2.42 | 0.599 | 2.455", "-0.45 | -1.17 | 0.139 | 1.411", "0.00 | 0.00 | 0.000 | 0.684", "0.25 | 0.65 | 0.044 | 0.387", "0.75 | 1.96 | 0.396 | 0.044", "1.00 | 2.62 | 0.704 | 0.000", "1.45 | 3.79 | 1.479 | 0.143", "1.92 | 5.01 | 2.589 | 0.604", "2.39 | 6.25 | 4.017 | 1.404", "2.88 | 7.54 | (5.723) | 2.605"]}, "host_crystal": {"primitive_cell_Å": ["5.1136 0.0000 -0.0068", "0.0000 5.1816 0.0000", "-0.8647 0.0000 5.2237"], "supercell_matrix": [[-1, 2, -1], [1, 2, 1], [2, -1, -1]], "nearest_image_Å": 12.4, "means_over_directions_in_r²SCAN": {"optical_permittivity": 4.55, "static_permittivity": 17.6, "mean_longitudinal_optical_phonon_meV": 83}, "masses_of_one_band_and_valley_in_HSE06": {"electron": {"density_of_states": 1.6, "harmonic_mean": 1.3}, "hole": {"density_of_states": 3.1, "harmonic_mean": 2.7}}}, "notes_on_the_results": {"notes_with_values_in_HSE06_unless_they_name_another_method": ["This C_O–C_O(+1) lies 0.46 eV above the lowest that was found at that charge, which lies on site 2 of O's 2 kinds (3 Hf at a mean 2.08 Å in the crystal) and site 2 of O's 2 kinds (3 Hf at a mean 2.08 Å in the crystal). The level between the two charges' lowest states, which needs a change of site, is at 3.68 eV from the valence band's edge."]}, "run_times": ["HSE06 relaxation and search for lower electronic states in our DFT code, 4 runs (144 atoms): 29 to 37 s each on one H100.", "HSE06 in our DFT code: both charges' relaxations, the points of both curves, and the searches for lower electronic states (144 atoms): 234 s on one H100.", "HSE06 relaxation of the perfect supercell, and band edges in the primitive cell, in our DFT code (144 atoms): 19 s on one H200.", "HSE06 electron–phonon couplings with the band edges in our DFT code (144 atoms): 194 s on one H100.", "DD-r²SCAN in our DFT code: both charges' relaxations, the points of both curves, and the searches for lower electronic states (144 atoms): 293 s on one H100.", "DD-r²SCAN relaxation of the perfect supercell, and band edges in the primitive cell, in our DFT code (144 atoms): 17 s on one H200.", "HISS in our DFT code: both charges' relaxations, the points of both curves, and the searches for lower electronic states (144 atoms): 309 s on one H100.", "HISS relaxation of the perfect supercell, and band edges in the primitive cell, in our DFT code (144 atoms): 49 s on one H200.", "r²SCAN in our DFT code: both charges' relaxations, the points of both curves, and the searches for lower electronic states (144 atoms): 1,572 s on 32 vCPUs (AMD EPYC 9755).", "r²SCAN relaxation of the perfect supercell, and band edges in the primitive cell, in our DFT code (144 atoms): 20 s on 32 vCPUs (AMD EPYC)."]}